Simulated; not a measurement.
{"formula": "Bi3GaS6", "space_group": "Cmc2_1", "property": "Bader charges", "method": {"name": "r²SCAN+rVV10, with Bader's analysis of the density", "program": "our DFT code", "known_error": "In our tests on over 100 crystals, our DFT code's and VASP's mean charges of an element differed by 0.01 e in the median, and by about 0.3 e at most, in perchlorates, where our DFT code's match a calculation with all the electrons."}, "notes": ["A Bader charge is not an oxidation state: in a salt it's usually smaller, and in an alloy it also counts how the atoms share the space.", "Our own script averages the atoms' charges, and gives any maximum of the density on a bond between two like atoms of a non-metal or metalloid to those atoms.", "The values leave out spin–orbit coupling.", "The remaining notes are on the crystal's structure and ground state.", "Without spin–orbit coupling, the gap in r²SCAN+rVV10 of a compound of Pb, Bi or Po can be far wider than the real one, as it is in PbTe and Bi₂Te₃.", "With spin–orbit coupling a gap in r²SCAN+rVV10 is usually too narrow, so it needn't be nearer the real one than the gap without."], "values": {"mean_charges_e": {"Bi": 1.44, "Ga": 1.3, "S": -0.94}, "mean_basin_volumes_Å3": {"Bi": 21.9, "Ga": 13.0, "S": 27.6}}, "structure": {"cell": {"a": 10.984, "b": 13.597, "c": 6.538}, "sites": [["Bi", "4a", 0, 0.1019, 0], ["Bi", "8b", 0.1861, 0.3959, 0.0706], ["Ga", "4a", 0, 0.3022, 0.6146], ["S", "4a", 0, 0.2798, 0.2744], ["S", "4a", 0, 0.4553, 0.7572], ["S", "8b", 0.1608, 0.028, 0.2877], ["S", "8b", 0.1639, 0.2353, 0.7826]], "relaxed_in": "r²SCAN+rVV10", "starting_structure": "a calculated one from the Alexandria database"}, "ground_state": {"method": "r²SCAN+rVV10", "program": "our DFT code", "energy_above_hull_meV_per_atom": 34, "magnetic_order": "none"}, "run_times": {"this_property": ["Our DFT code, r²SCAN+rVV10 single point with Bader charges (20 atoms, 90 k-points): 23 s on 16 vCPUs (AMD EPYC)."]}}